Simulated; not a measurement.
{"formula": "BaAl2Sn2", "space_group": "P4/nmm", "property": "relaxed structure and formation energy", "method": {"name": "r²SCAN", "program": "dft", "known_error": "On alloys and other crystals with few anions or none in our tests, it missed measured formation enthalpies by 0.05 eV per atom and volumes by 1.5% on average. Its competing phases and elements may have used any of our builds. Put on one zero, their energies agreed within 0.13 meV per atom in nine of ten, but about one magnetic run in fifty ended in another state."}, "notes": ["A learned potential took the relaxation's first steps, and DFT finished it. No distortion of lower symmetry was looked for, except any that an order of spins or orbitals brings, so the crystal may be unstable against one.", "The values with spin–orbit coupling rest on a further run, with no atom moved. All the others leave it out.", "The hull is built from a list of measured and predicted phases of these elements, in the same method. Most of those were relaxed by a learned potential and then loosely by DFT, which in a few left the potential's cell as it was.", "The states at the Fermi level are averaged over about 0.1 eV.", "A label such as Al1 counts that element's sites, in the structure's order.", "The formation energy is relative to bcc Ba, fcc Al and grey Sn.", "r²SCAN puts grey tin, the reference for Sn, about 0.1 eV per atom too far below white tin, the metal (against the real difference in Mehl et al., arXiv:2010.07168). So a metal's formation energy can be about 0.1 eV too high for each Sn atom, as our fit to measured intermetallics also finds, with a wide scatter. That changes its energy above the hull only where elemental Sn is a competing phase."], "values": {"formation_energy_eV_per_atom": -0.341, "energy_above_hull_meV_per_atom": 77, "cohesive_energy_eV_per_atom": 3.49, "band_gap_eV": 0.0, "states_at_fermi_level_per_eV_per_atom": 0.34, "unenhanced_sommerfeld_coefficient_mJ_per_K2_per_mol_of_atoms": 0.8, "density_g_per_cm3": 5.16, "volume_Å3_per_atom": 27.61, "magnetic_order": "none", "formation_energy_with_spin_orbit_eV_per_atom": -0.341, "band_gap_with_spin_orbit_eV": 0.0, "states_at_fermi_level_with_spin_orbit_per_eV_per_atom": 0.34, "dimensions_of_bonding": 3, "is_polar": false, "nearest_neighbours_Å": {"Al–Sn": 2.76, "Ba–Sn": 3.68}, "neighbours": {"Ba": "9 Sn (4 at 3.68, 4 at 3.86 and 1 at 3.94 Å) and 9 Al (4 at 3.68, 4 at 3.87 and 1 at 3.89 Å)", "Al1": "4 Sn at 2.86 Å, 4 Al at 3.61 Å and 4 Ba at 3.68 Å", "Al2": "5 Sn (1 at 2.76 and 4 at 2.84 Å) and 5 Ba (4 at 3.87 and 1 at 3.89 Å)", "Sn1": "4 Al at 2.84 Å, 4 Sn at 3.61 Å and 4 Ba at 3.68 Å", "Sn2": "5 Al (1 at 2.76 and 4 at 2.86 Å) and 5 Ba (4 at 3.86 and 1 at 3.94 Å)"}, "lowest_mixture_of_other_formulas": [{"formula": "BaSn2", "space_group": "P-3m1", "share_of_atoms": 0.6, "formation_energy_eV_per_atom": -0.696, "structure_is_from": "the Materials Project"}, {"formula": "Al", "share_of_atoms": 0.4}], "energy_above_that_mixture_meV_per_atom": 77}, "structure": {"origin_choice": 2, "cell": {"a": 5.107, "c": 10.586}, "sites": [["Ba", "2c", 0.25, 0.25, 0.2501], ["Al", "2a", 0.75, 0.25, 0], ["Al", "2c", 0.25, 0.25, 0.6173], ["Sn", "2b", 0.75, 0.25, 0.5], ["Sn", "2c", 0.25, 0.25, 0.8782]], "relaxed_in": "r²SCAN", "before_relaxation": {"source": "a calculated one from the Alexandria database", "space_group": "P4/nmm", "origin_choice": 2, "cell": {"a": 5.138, "c": 10.613}, "sites": [["Ba", "2c", 0.25, 0.25, 0.2483], ["Al", "2a", 0.75, 0.25, 0], ["Al", "2c", 0.25, 0.25, 0.6181], ["Sn", "2b", 0.75, 0.25, 0.5], ["Sn", "2c", 0.25, 0.25, 0.879]]}}, "notes_on_the_results": {"notes": ["Another structure of this formula, one built by analogy with a form of BaAl₂Ge₂, in space group Pnma, lies 43 meV per atom below the crystal. That structure has a formation energy of −0.384 eV per atom and 29.2 Å³ per atom, and is listed with 20 atoms in its primitive cell. On its own mesh of k-points, that structure's gap is zero in r²SCAN.", "No lower state came from starting with parallel or opposed spins."]}, "run_times": {"relaxation_and_ground_state": ["The learned potential PET-MAD, first guess at the structure, which DFT may not use (10 atoms): 11 s on 4 vCPUs (AMD EPYC).", "r²SCAN single point, 6 runs (10 atoms): from 10 s (128 k-points, light settings) to 17 s (128 k-points, spin-polarised, light settings) on 4 vCPUs (AMD EPYC), summing to 81 s.", "r²SCAN single point, 2 runs (20 atoms, 64 k-points, spin-polarised, light settings): 7 to 11 s each on 16 vCPUs (AMD EPYC).", "r²SCAN relaxation, 2 runs (10 atoms, 5 steps): 9 s (144 k-points) and 11 s (300 k-points) on 16 vCPUs (AMD EPYC).", "r²SCAN single point with band energies (10 atoms, 192 k-points, bands at 108 k-points): 9 s on 16 vCPUs (AMD EPYC).", "r²SCAN single point with density of states (10 atoms, 64 k-points, 512-point k-mesh for the density of states): 21 s on 4 vCPUs (AMD EPYC).", "r²SCAN+SOC single point with density of states (10 atoms, 64 k-points, 512-point k-mesh for the density of states): 17 s on 16 vCPUs (AMD EPYC).", "Together these used 25 vCPU-minutes."]}}